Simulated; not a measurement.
{"formula": "TiRh4Ga3", "space_group": "P4/mmm", "property": "optical response and colour of a metal", "method": {"name": "r²SCAN", "program": "dft", "known_error": "In our tests on 21 metals, its reflectance near 633 nm missed the measured one by 4 percentage points in the median, but by 19 to 28 in copper, TiN and AuAl₂, and in an earlier test by 38 in VN."}, "notes": ["The spectrum is that of independent particles, without local fields or spin–orbit coupling. The free electrons' damping isn't calculated, but taken as 0.1 eV. The transitions between bands are smeared by 0.1 eV, and their lifetimes, which would smooth peaks and dips, are left out.", "A reflectance is a flat surface's at normal incidence, and the colour is that of its mirror reflection in daylight. They and ε are means over polarisations. The film is free-standing and has that mean ε, and the sunlight is AM1.5G. The sphere is far smaller than the wavelength, and a value for a range is a mean over photon energy.", "The lowest plasmon is taken as the first energy at which ε₁ rises through zero with an ε₂ under 2, or under 5 if that zero is sharp. The strongest peak of energy loss can lie far higher. Over 8 eV ε₁ often grazes zero, so the plasmon can be many eV wide, and another zero could have counted. Its energy hasn't been tested against measurement."], "structure": {"cell": {"a": 4.173, "c": 6.332}, "sites": [["Ti", "1a", 0, 0, 0], ["Rh", "4i", 0, 0.5, 0.254], ["Ga", "1b", 0, 0, 0.5], ["Ga", "1c", 0.5, 0.5, 0], ["Ga", "1d", 0.5, 0.5, 0.5]], "relaxed_in": "r²SCAN", "starting_structure": "a calculated one from the Alexandria database"}, "values": {"unscreened_plasma_energy_of_free_electrons_eV": 3.85, "least_unscreened_plasma_energy_over_polarisations_eV": 2.94, "polarisation_of_plasmon_and_onset": "along c", "lowest_plasmon_eV": 18.91, "interband_onset_eV": null, "reflectance_percent": {"450 nm": 52, "550 nm": 53, "633 nm": 47, "650 nm": 46}, "permittivity_at_633_nm": {"ε1": 18, "ε2": 17}, "interband_ε2": {"0.5 eV": 33, "0.75 eV": 17, "1 eV": 20, "1.25 eV": 16, "1.5 eV": 12, "2 eV": 18, "3 eV": 20, "5 eV": 9.3}, "colour_CIELAB": {"L*": 77, "a*": -4, "b*": 0, "C*": 4}, "sunlight_absorbed_by_an_opaque_piece_percent": 49, "daylight_through_a_10_nm_film_percent": 18, "width_of_hyperbolic_range_eV": 0.0, "absorption_of_a_small_sphere_in_water_um2_per_um3": {"400 to 700 nm": 9.0, "700 to 1350 nm": 5.5}, "mean_interband_ε2_from_800_to_2500_nm": 18}, "ground_state": {"method": "r²SCAN", "program": "dft", "energy_above_hull_meV_per_atom": 8, "magnetic_order": "none"}, "notes_on_the_results": {"notes": ["The free electrons' plasma energy is 3.85 eV (2.9 across c and 5.2 along c). The plasmon is given for light polarised along c, where the crystal conducts best. That polarisation's ε₁ first rises through zero at 1.40 eV, but with an ε₂ of 9.6 that is too damped to count as a plasmon. The lowest zero that is sharp, or has little loss, is the plasmon at 18.91 eV.", "Up to 8 eV, the mean ε₂ of the transitions between bands has a local peak of 25 at 2.3 eV. For light polarised along c, the ε₂ of the transitions between bands is already over 1 at 0.3 eV, the lowest energy that is looked at, so no onset is given. A clear window, in which it stays under 1 just above the plasmon, is looked for only where the plasmon lies under 5 eV.", "Between 0.5 and 5 eV, a small sphere of it in water absorbs with its most prominent peak at 1.37 eV, where its cross-section for each volume is 8.0 μm² per μm³ and ε is −1.3 + 10i for the polarisation that absorbs most. By 5 eV that cross-section has risen further, to 53. The sphere's plasmon needs ε₁ near −3.5 and a small ε₂.", "From 0.65 eV to 1.39 eV, ε₁ is negative for one polarisation and positive for another, and that is the widest of several such stretches. But to count as hyperbolic it has to be larger in size than ε₂ in both, and no such range is 0.05 eV wide. Within that stretch it comes nearest at 0.91 eV, where ε is 12 + 20i across c and −13 + 21i along c."]}, "run_times": {"this_property": ["r²SCAN single point with independent-particle optics (8 atoms, 576 k-points, 121 bands, k·p interpolation between the k-points): 61 s on 4 vCPUs (AMD EPYC)."]}}